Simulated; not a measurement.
{"formula": "Sc2O3", "space_group": "C2/m", "property": "point defect", "of": {"defect": "N on O's site", "site": ["O", "2a", 0, 0, 0]}, "method": {"name": "r²SCAN supercell at one k-point, searched from several starting structures in PBEsol, relaxed in VASP, given its energies by single points in our DFT code, corrected for its size, and set against HSE06's band edges", "program": "VASP 6.6.1 for the supercells' structures, with our DFT code for their energies, our DFT code for the band edges and the permittivity, and pydefect 0.10.1 for the correction", "known_error": "Twenty-four acceptors' levels were 0.26 eV from measured ones on average, and mostly too deep; formation energies were 0.5 eV off for Schottky and Frenkel pairs, nearly all in halides, and a like calculation of neutral oxygen vacancies was 0.8 eV off. All those tests but the oxygen vacancies' had VASP's energies for the supercells, and not our DFT code's. The cells weren't relaxed again in our DFT code, which would usually change the energies only slightly. A capture's relaxation and emission peak are more sensitive to that."}, "notes": ["No charge more positive than +3 was calculated, though it may reach one, so a level may be missing, and the formation energy too high. Each charge's spin was chosen at a k-point that splits degenerate levels, and in PBEsol unless another came close there, so a higher one may be the true one. Only the nearest neighbours are listed, so longer bonds may be left out. HSE06 often makes so wide a gap too narrow, by a few tenths of an eV or, in the widest, by over 2 eV, so levels may lie further from one edge or both than is given, and one just inside the true gap may be missed. The edges' error also passes into the formation energies of charged states, and of those with a shallow or localised carrier.", "The remaining notes are on the crystal's structure and ground state.", "The gap in r²SCAN is typically 20 to 30% too narrow, by our tests."], "caution": "The crystal's structure or ground state is in some doubt; see the notes after the results.", "values": {"host_band_gap_eV": 5.23, "stable_charges": null, "transition_levels": [{"charges": "+3/+2", "above_valence_band_eV": null, "below_conduction_band_eV": null}, {"charges": "+2/0", "above_valence_band_eV": null, "below_conduction_band_eV": null}, {"charges": "0/-1", "above_valence_band_eV": 1.65, "below_conduction_band_eV": 3.58}], "formation_energy_with_fermi_level_at_valence_band_top_eV": {"+3": null, "+2": -0.56, "+1": null, "0": 2.33, "-1": 3.97}, "formation_energy_with_fermi_level_in_mid_gap_eV": 1.36, "growth_for_these_energies": {"favours_the_defect": "most", "chemical_potentials_from_elements_at_0_K_eV": {"N": -1.03, "O": -4.1}, "in_equilibrium_with": ["N₂ gas at 1000 K and 1 bar", "solid ScN from the Materials Project"]}, "unpaired_electrons": {"+3": null, "+2": 1, "0": 1, "-1": 0}, "capture_of_a_carrier": {"charge_before": 0, "captures": "electron", "zero_phonon_line_eV": 3.58, "relaxation_energy_eV": null, "mean_phonon_energy_meV": null, "huang_rhys_factor": null, "classical_barrier_to_nonradiative_capture_eV": null, "emission_peak_if_radiative_eV": null, "emission_width_at_300_K_eV": null}}, "structure": {"cell": {"a": 13.244, "b": 3.192, "c": 7.995, "beta": 100.61}, "sites": [["Sc", "4i", 0.1358, 0, 0.4867], ["Sc", "4i", 0.1917, 0, 0.1365], ["Sc", "4i", 0.4689, 0, 0.184], ["O", "2a", 0, 0, 0], ["O", "4i", 0.033, 0, 0.6586], ["O", "4i", 0.2907, 0, 0.3785], ["O", "4i", 0.3263, 0, 0.0349], ["O", "4i", 0.3741, 0, 0.7206]], "relaxed_in": "r²SCAN", "starting_structure": "a calculated one from the Open Quantum Materials Database"}, "ground_state": {"method": "r²SCAN", "program": "our DFT code", "energy_above_hull_meV_per_atom": 66, "magnetic_order": "none"}, "notes_on_the_results": {"notes": ["Charges from +3 to −1 were calculated, in a supercell of 75 atoms whose images lie 9.5 Å apart. There, at one mean-value k-point, away from Γ, VASP relaxed 21 defect structures with PBEsol, and then, with r²SCAN, the best at each charge that the defect held. A relaxation stops, often at its first step in the second functional, once it is predicted to gain under 4 meV more in the first or 8 meV in the second, and that gain is counted. One that runs out of steps may have up to 50 meV left. The size correction (after Kumagai and Oba) uses a static permittivity of 22 to 26 by axis. Of three sites it is on the one that is lowest at a charge of −1, by 0.31 and 0.50 eV in PBEsol. Its other charges were started only there, and on another site its levels may differ. Of the five sites that O has, only three were calculated.", "Aligned by the mean electrostatic potential, HSE06's valence-band top lies 0.66 eV below r²SCAN's, and its conduction-band bottom 0.50 eV above r²SCAN's, whose gap is 4.06 eV with the supercell's settings. Unless it is said below, a deep level stays put while those edges move, so its depth changes by that edge's shift.", "The formation energies and levels are from single points in our DFT code with r²SCAN, at the same k-point, on the structures that VASP relaxed: the perfect cell's and the defect's at charges of +3, +2, +1, 0 and −1. The elements' energies are our DFT code's too, as the chemical potentials are. The structures, the spins, the orbitals that decide which states count and the relaxation that follows a capture are VASP's. So are r²SCAN's own gap and band edges above, and the energy by which the perfect crystal traps a carrier, which therefore compares only roughly with the energies here.", "At a charge of −1, it has 6 Sc at 2.21 to 2.48 Å, where O had 6 Sc at 2.26 to 2.57 Å. At a charge of 0, with one unpaired electron and 65% of the atoms' spin on one N, it has 6 Sc at 2.28 to 2.63 Å, where O had 6 Sc at 2.26 to 2.57 Å. At a charge of +2, with one unpaired electron and 82% of the atoms' spin on one N and one O, it has 1 O at 1.35 Å and 4 Sc at 2.37 to 2.62 Å, where O had 6 Sc at 2.26 to 2.57 Å (of which 2 Sc are now 2.53 Å away), and one O atom has moved 1.4 Å towards the defect's site. At a charge of +3, with two unpaired electrons and 83% of the atoms' spin on one N and one O, it has 1 O at 1.26 Å and 4 Sc at 2.34 to 2.70 Å, where O had 6 Sc at 2.26 to 2.57 Å (of which 2 Sc are now 2.77 Å away), and one O atom has moved 1.7 Å towards the defect's site.", "At a charge of 0 the defect can capture an electron from the conduction-band bottom, which frees 3.58 eV. The energy that the atoms then give to phonons is too sensitive to the small forces that were left on the initial structure, so it isn't given, and nor is what follows from it. Any error in HSE06's gap passes into these energies. The electron is taken from its band's edge, though by this method it first traps itself in this crystal, by perhaps 0.24 eV, which would lower the zero-phonon line by as much.", "N₂ and O₂ are taken as no richer than at 1000 K and 1 bar, and all else is at 0 K. With the Fermi level near enough to the valence-band top, or less than 1.26 eV below the conduction-band bottom, its energy is below zero, so it would form until it had pushed the Fermi level back.", "With two or more holes, this defect may have a lower structure than the search found, since the atoms around it can then bond or move in more ways than were tried. So the values that this is likeliest to change aren't given, and the others are for the structures that were found.", "The remaining notes are on the crystal's structure and ground state.", "The crystal lies 66 meV per atom above another structure of this formula, a measured one (COD 4501808) in space group Ia-3."]}, "run_times": {"this_property": ["Our DFT code, r²SCAN single point, 7 runs: from 5 s (15 atoms, 60 k-points) to 99 s (75 atoms, 1 k-point, spin-polarised) on 4 vCPUs (Intel Xeon), summing to 7.3 min.", "Our DFT code, HSE06 single point with band energies (15 atoms, 36 k-points, bands at 4 k-points): 59 s on 16 vCPUs (AMD EPYC).", "Our DFT code, r²SCAN single point with band energies (15 atoms, 144 k-points, bands at 4 k-points): 13 s on 4 vCPUs (Intel Xeon 6975P-C).", "Our DFT code, r²SCAN DFPT Γ-point phonons, permittivity and Born charges with their ground state (15 atoms, 60 k-points, further k-points of its own for the field's response): 23 s on 16 vCPUs (AMD EPYC).", "pydefect, finite-size charge corrections, 25 runs: 2 to 3 s each on 4 vCPUs (Intel Xeon), summing to 52 s.", "Its runs, timed or not, include those on the perfect crystal, and any on an element, but not those behind its hull of competing phases."]}}